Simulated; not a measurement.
{"fragment": "SiCl4", "formula": "SiCl4", "covered_by": "I*, 8 in the cell, or 5.9 a nm²", "face": "C54-TiSi₂(111)", "about": "Part of a network of reactions for the thermal atomic layer deposition of TiSi2 on itself. The slab was cut from the crystal at rev-vdW-DF2's lattice (a = 4.805, b = 8.267, c = 8.541 Å), and is 6.9 Å thick, with its lowest 42% of atoms held and Si outermost. In rev-vdW-DF2 it had the lowest surface energy of 26 endings of 9 low-index faces that aren't polar, each in its smallest cell, at chemical potentials midway between those of the film's equilibria with its two neighbouring solids. In rev-vdW-DF2's tests of this slab with Cl, CO and an adatom, a finer k-mesh than the energies' moved an energy of adsorption by up to 0.01 eV (1.1%), a wider cell (where the site was the same) by 0.006 eV (0.5%), and more held layers by 0.04 eV (3.5%), where the percentages are of those energies' mean size. The film is taken to be this form of the crystal, though it may grow in another, or be amorphous.", "method": "Plane-wave PAW DFT in our DFT code. rev-vdW-DF2 made the structures and vibrations, from starts that learned potentials proposed, and r²SCAN+rVV10, optB88-vdW and RPBE are single points on those structures. optB88-vdW is close kin to rev-vdW-DF2, so their agreement shows little. RPBE has no dispersion, so it binds large fragments too weakly, to the slab and to each other. A star marks what is adsorbed. Energies are electronic, with no zero-point energy unless they say so. PET-MAD ran with D3 dispersion. The slab is Ti24Si48, with its lowest 30 atoms held, in a cell of 1.36 nm² by 27.5 Å, with a dipole correction. Its k-mesh is 2×2 shifted for structures and 3×3 for energies, which are extrapolated from a Gaussian smearing of 0.2 eV. Each energy had a search for lower electronic states. rev-vdW-DF2's also tested for a magnet, and the other methods have spin only where it found one. In a bond or a structure the slab's atoms are marked (s) and the layer's (l), and z is from the slab's highest atom under the layer alone. Atoms count as bonded within 1.22 times the sum of their covalent radii plus 0.1 Å, and hollows of different stacking aren't told apart. Wavenumbers are with the slab held still, so by the reduced mass the stretch of a bond to one of its atoms is too low, by up to about half where that atom is much the lighter. The layer is held still too, so the stretch of a heavy atom's bond to one of its light atoms can be several times too low. The layer's copies are spectators, and whatever the equation names is added to them. Every structure has that same count, which stay whole on the slab but are arranged anew, and its energy is taken against the layer alone, as its own search arranged it, which needn't be the lowest way. What is added can squeeze the spectators into the rest of a small cell, which can cost more than on a wide face at this coverage. Only a metal atom that is added, bare or in a complex, may bond to spectators, and not if one of its ligands is their like. Any other bond to one counts as another species, and so as another step. Whether such a layer would form, or last at a process's temperature, isn't tested here.", "the_layer_alone_in_rev-vdW-DF2": {"copies_by_their_bonds": {"I to 1 Si and 1 Ti": 6, "I to 1 Si": 2}}, "known_errors": ["Against 9 binding energies of H, O and small molecules on Ru, Rh and Ir, derived from measurements, the mean absolute error was 0.33 eV (29% of the mean size) in rev-vdW-DF2, 0.49 (43%) in r²SCAN+rVV10, 0.33 (29%) in optB88-vdW and 0.29 (25%) in RPBE. In rev-vdW-DF2, all of them were too strong. RPBE's error is mostly that of NH₃ and two alkanes, which it binds too weakly or not at all. In rev-vdW-DF2, 7 differences between them of over 0.2 eV (0.61 on average) were 25% off, and 100% had the right sign. So rev-vdW-DF2 missed our pass mark (0.2 eV and 25%, with differences under 50% off and 85% right in sign). Trends between faces are barely tested. No measured case had a halogen, a precursor or a large ligand, or was on Mo or a compound.", "That check is of clean faces. Among spectators only two values were checked, water's binding among O on Ru and CO's barrier to burning among O on Rh (with 0.44 of a layer, against the measured 0.5), and the mean absolute error was 0.18 eV (20% of the mean size) in rev-vdW-DF2, 0.33 (37%) in r²SCAN+rVV10, 0.18 (21%) in optB88-vdW and 0.27 (30%) in RPBE. These are too few for a pass.", "A lower arrangement may exist. A fragment that is no step's reactant has seldom had such a start.", "Of 161 random states and tops on covered faces, a search twice as long from another seed found one lower by over 0.1 eV for 29 (18%), by 1.12 eV at most, and only a higher one for 25. It found one for 1 of the 2 that had none.", "In 14 random cases with no spin in the narrower cells, VASP's r²SCAN+rVV10 gave the saddles' heights over their two ends within 0.008 eV of this program's on average (1.0% of their mean size), and 0.04 eV at worst."], "search": "The learned potential PET-MAD relaxed 112 starts, and then 64 changes to the lowest. The starts brought the free molecule down onto the layer or into a hole in it, or took its poses from the clean face, so a lower form may lie behind a barrier. Another learned potential relaxed the lowest again. DFT relaxed 6 of the proposed structures.", "reaction": "SiCl4(g) → SiCl4*", "its_energy_eV": {"covered": {"rev-vdW-DF2": -0.4, "r²SCAN+rVV10": -0.36, "optB88-vdW": -0.55, "RPBE": 0.45, "range": "1.00 eV, 227% of their mean size (0.19 eV without RPBE)", "signs": "differ, but only by RPBE's"}, "clean": {"rev-vdW-DF2": -0.38, "r²SCAN+rVV10": -0.39, "optB88-vdW": -0.49, "RPBE": 0.21}}, "rise_from_the_clean_face_eV": {"rev-vdW-DF2": -0.01, "r²SCAN+rVV10": 0.03, "optB88-vdW": -0.06, "RPBE": 0.24, "range": "0.30 eV, of values near zero (0.09 eV without RPBE)", "signs": "differ, but only by RPBE's"}, "in_rev-vdW-DF2": {"bonded": "it lies clear of the slab", "bonded_on_the_clean_face": "no bond to the slab", "bonds_to_the_slab_Å": "none, and the nearest contact is 3.38 Å", "own_bonds_Å": {"Cl1–Si2": 2.03, "Si2–Cl3": 2.04, "Si2–Cl4": 2.04, "Si2–Cl5": 2.04}, "bader_charge_e": -0.04, "bader_charges_e": {"Cl1": -0.72, "Si2": 2.86, "Cl3": -0.72, "Cl4": -0.74, "Cl5": -0.72}, "work_function_eV": {"the_layer_alone": 4.99, "with_it": 4.94}, "wavenumbers_cm-1": "11 15 17 31 32 49 139 140 205 205 208 395 576 586 589", "to_the_nearest_spectators_Å": ["Cl4–I(l) 3.91", "Cl4–I(l) 3.92", "Cl5–I(l) 4.06"], "structure_Å": "Cl1 0.00 0.00 5.40; Si2 1.58 0.94 4.54; Cl3 1.96 2.70 5.50; Cl4 1.14 1.33 2.59; Cl5 3.23 -0.25 4.64; I(l) -2.64 1.28 1.61; I(l) 0.32 5.03 1.58; I(l) 2.14 -2.45 1.41"}, "run_times": ["a search for a fragment's layers with the learned potential PET-MAD (90 atoms): 1,979 s on 16 vCPUs (AMD EPYC).", "anneals by molecular dynamics, and relaxations with a learned potential, and not DFT (80 atoms): 102 s on one shared H100.", "relaxations with a learned potential, and not DFT, 2 runs (80 to 85 atoms): 1 s each on one shared H100.", "rev-vdW-DF2 relaxation of a slab in our DFT code, 11 runs (80 to 85 atoms): 59 to 692 s each on 16 vCPUs (AMD EPYC, Intel Xeon).", "rev-vdW-DF2 single point on a slab in our DFT code, with a search for lower electronic states, 4 runs (80 to 85 atoms): 53 to 308 s each on 16 vCPUs (AMD EPYC, Intel Xeon).", "a search for a fragment's poses with the learned potential PET-MAD (77 atoms): 697 s on 16 vCPUs (AMD EPYC).", "a search for a fragment's poses among spectators with the learned potential PET-MAD (85 atoms): 451 s on 16 vCPUs (AMD EPYC).", "r²SCAN+rVV10 single point on a slab in our DFT code, with a search for lower electronic states, 2 runs (80 to 85 atoms): 117 to 118 s each on 16 vCPUs (AMD EPYC).", "optB88-vdW single point on a slab in our DFT code, with a search for lower electronic states, 2 runs (80 to 85 atoms): 56 to 125 s each on 16 vCPUs (AMD EPYC, Intel Xeon).", "RPBE single point on a slab in our DFT code, with a search for lower electronic states, 2 runs (80 to 85 atoms): 54 to 61 s each on 16 vCPUs (AMD EPYC, Intel Xeon).", "rev-vdW-DF2 force constants of an adsorbate by finite differences in our DFT code (85 atoms): 377 s on 16 vCPUs (AMD EPYC)."]}